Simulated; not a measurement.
{"formula": "Nb5S4", "space_group": "I4/m", "property": "plasma frequency and Fermi velocity", "method": {"name": "r²SCAN", "program": "The DFT code and BoltzTraP2 26.3.1", "known_error": "In our tests on 28 metals, its plasma frequencies missed the measured ones by 13% in the median and were mostly too high, most of all in the magnets Fe and FeSn, at 1.7 and 2.6 times the measured."}, "notes": ["BoltzTraP2 interpolated the bands from 4088 irreducible k-points. The sums over the Fermi surface are at 300 K, without spin–orbit coupling. The plasma frequency is Drude's, unscreened. All electrons are taken to have one mean free path λ, which isn't calculated. Correlations that make electrons heavier are left out."], "values": {"plasma_frequency_eV": 3.1, "rms_fermi_velocity_1e5_m_per_s": 3.46, "resistivity_times_mean_free_path_1e-16_ohm_m2": 20.8, "lowest_plasma_frequency_eV": 2.58, "highest_plasma_frequency_eV": 3.94, "resistivity_times_mean_free_path_along_best_axis_1e-16_ohm_m2": 13.5, "resistivity_times_mean_free_path_along_worst_axis_1e-16_ohm_m2": 28.5}, "structure": {"cell": {"a": 9.664, "c": 3.332}, "sites": [["Nb", "2a", 0, 0, 0], ["Nb", "8h", 0.2981, 0.3746, 0], ["S", "8h", 0.0608, 0.2735, 0]], "relaxed_in": "r²SCAN", "starting_structure": "a calculated one from the Alexandria database"}, "ground_state": {"method": "r²SCAN", "program": "dft", "energy_above_hull_meV_per_atom": 12, "magnetic_order": "none"}, "notes_on_the_results": {"notes": ["The plasma frequency is 2.58 eV in the ab plane and 3.94 along c, with a root mean square of 3.10. On their own k-mesh, these sums have 0.53 states per eV and atom at the Fermi level.", "The resistivity times λ is 28.5 × 10⁻¹⁶ Ω m² in the ab plane and 13.5 along c, with a harmonic mean of 20.8."]}, "run_times": {"this_property": ["r²SCAN single point with band energies (9 atoms, 324 k-points, bands at 96 k-points): 15 s on 4 vCPUs (AMD EPYC).", "r²SCAN single point with band energies, 9 runs (9 atoms, 324 k-points): from 8 s (bands at 180 k-points) to 40 s (bands at 2,044 k-points) on 16 vCPUs (AMD EPYC), summing to 2.6 min.", "BoltzTraP2, band interpolation and Boltzmann transport, 4 runs (9 atoms, 5 bands): from 4 s (96 irreducible k-points) to 15 s (1,334 irreducible k-points) on 4 vCPUs (Intel Xeon), summing to 31 s.", "BoltzTraP2, band interpolation and Boltzmann transport (9 atoms, 5 bands, 4,088 irreducible k-points): 49 s on 32 vCPUs (AMD EPYC).", "Together these used 72 vCPU-minutes."]}}